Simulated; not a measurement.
{"formula": "HfZr5C4", "space_group": "C2/m", "property": "plasma frequency and Fermi velocity", "method": {"name": "r²SCAN", "program": "The DFT code and BoltzTraP2 26.3.1", "known_error": "In our tests on 28 metals, its plasma frequencies missed the measured ones by 13% in the median and were mostly too high, most of all in the magnets Fe and FeSn, at 1.7 and 2.6 times the measured."}, "notes": ["BoltzTraP2 interpolated the bands from 1102 irreducible k-points. The sums over the Fermi surface are at 300 K, without spin–orbit coupling. The plasma frequency is Drude's, unscreened. All electrons are taken to have one mean free path λ, which isn't calculated. Correlations that make electrons heavier are left out."], "values": {"plasma_frequency_eV": 2.33, "rms_fermi_velocity_1e5_m_per_s": 2.92, "resistivity_times_mean_free_path_1e-16_ohm_m2": 30.1, "lowest_plasma_frequency_eV": 1.66, "highest_plasma_frequency_eV": 3.12, "resistivity_times_mean_free_path_along_best_axis_1e-16_ohm_m2": 18.3, "resistivity_times_mean_free_path_along_worst_axis_1e-16_ohm_m2": 50.7}, "structure": {"cell": {"a": 14.408, "b": 3.331, "c": 6.666, "beta": 103.87}, "sites": [["Hf", "2a", 0, 0, 0], ["Zr", "2c", 0, 0, 0.5], ["Zr", "4i", 0.3349, 0, 0.15], ["Zr", "4i", 0.338, 0, 0.6814], ["C", "4i", 0.1676, 0, 0.0894], ["C", "4i", 0.4986, 0, 0.7496]], "relaxed_in": "r²SCAN", "starting_structure": "a calculated one from the Alexandria database"}, "ground_state": {"method": "r²SCAN", "program": "dft", "energy_above_hull_meV_per_atom": 63, "magnetic_order": "none"}, "notes_on_the_results": {"notes": ["The plasma frequency is 3.12 eV along b, 1.96 at 8° from c and 1.66 at 8° from the normal to the bc plane, with a root mean square of 2.33. On their own k-mesh, these sums have 0.38 states per eV and atom at the Fermi level.", "The resistivity times λ is 18.3 × 10⁻¹⁶ Ω m² along b, 39.7 at 11° from c and 50.7 at 11° from the normal to the bc plane, with a harmonic mean of 30.1."]}, "run_times": {"this_property": ["r²SCAN single point with band energies, 5 runs (10 atoms, 288 k-points): from 11 s (bands at 144 k-points) to 22 s (bands at 1,102 k-points) on 16 vCPUs (AMD EPYC), summing to 76 s.", "BoltzTraP2, band interpolation and Boltzmann transport, 3 runs (10 atoms, 5 bands): from 2 s (144 irreducible k-points) to 5 s (1,102 irreducible k-points) on 4 vCPUs (AMD EPYC), summing to 9 s.", "Together these used 21 vCPU-minutes."]}}